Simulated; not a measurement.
{"material": "Y(0001) on MoB(110) (α-MoB structure)", "family": "metal films on borides", "design": {"metal": "Y(0001)", "substrate": "MoB(110)"}, "interface": "Y(0001) on MoB(110) (α-MoB structure)", "metal_structure": "hcp", "model": "A clean film on a clean face, at 0 K. It is strained to a common cell with at least six of its atoms to a layer, and never to a smaller one or a multiple of that, even where the two lattices match, so it usually meets the face at many different sites. The work of adhesion is the work to part them, or twice the metal's surface energy if that is less. The contact angle follows from it by the Young–Dupré equation.", "method": "r²SCAN+rVV10 with PAW at 450 eV, in the DFT code. The learned potential PET-MAD searched for the face's reconstruction and the film's placing, and DFT relaxed the lowest that it found, with the ceramic's lower half held and the film's outer layers rigid. There is no dipole correction. Each material's crystal and surface energy, and an insulator's band edges, were calculated once beforehand, and aren't among this design's timed runs.", "check_against_measurements": {"summary": "The work of adhesion was compared with published wetting, mostly read at second hand (Samsonov 1973, Passerone 2006 and 2007, and others). Nearly all is of liquid drops, whose works were divided by 0.78, the median ratio of the liquids' measured tensions to the calculated surface energies. On 18 pairs, changes were 1.21 J/m² off, against 1.36 for predicting none. All 18 were calculated to wet fully, though 13 were measured at over 90°, perhaps on oxidised faces. Each value is then twice the metal's surface energy, whatever the substrate. With one disputed pair, Cu on TiB₂, the method is no better than predicting no change. The height is unchecked. Those pairs are all on TiB₂, ZrB₂ and HfB₂, so the other borides are unchecked, as are films of Sb, Bi and compounds.", "properties": {"work of adhesion": {"bar": "missed, with an error in a change of 1.21 J/m² where at most 0.45 was allowed, and 55% of signs right where 80% were needed", "least_change_taken_as_resolved": "1.3 J/m²"}}}, "known_limit": "The work to part is the strained film's, while the metal's surface energy is the unstrained one. The contact angle, the cap on the work of adhesion and any interface energy therefore mix the two, and may be biased where the strain changes the film's area by over 5%, as it does in this cell. The size of that bias wasn't calculated.", "warnings": ["To fit the cell, the film is strained by over 7% in one direction, far more than a thick film would hold. The work to part is that strained film's, while the metal's surface energy, which sets the contact angle and caps the work of adhesion, is the unstrained one."], "caution": "Some of these results are doubtful; see the notes after them.", "work_of_adhesion_J_per_m2": 2.42, "work_to_part_J_per_m2": 3.42, "work_to_part_before_sides_relax_J_per_m2": 3.87, "work_to_part_by_PET_MAD_J_per_m2": 2.97, "given_back_as_sides_relax_J_per_m2": {"film": 0.29, "ceramic": 0.17}, "contact_angle_degrees": 0, "metal_surface_energy_J_per_m2": 1.21, "ceramic_surface_energy_mean_of_both_faces_J_per_m2": 3.14, "first_layer_above_highest_ceramic_atom_angstrom": 1.98, "first_layer_to_nearest_ceramic_atom": {"Y–Mo": {"least_angstrom": 2.95, "mean_angstrom": 3.11, "film_atoms": 12, "film_atoms_near_the_least": 11, "near_means_within_angstrom": 0.35}, "Y–B": {"least_angstrom": 2.43, "mean_angstrom": 2.58, "film_atoms": 12, "film_atoms_near_the_least": 12, "near_means_within_angstrom": 0.35}}, "in_the_top_angstrom_of_a_cell_of_the_bare_face": "4 B and 2 Mo", "area_angstrom2": 149.0, "film_principal_strains": [0.093, -0.0242], "angle_as_laid_between_film_shortest_in_plane_bond_and_face_shortest_repeat_degrees": 10.4, "k_mesh": [3, 2, 1], "crystals": ["MoB is indexed in I41/amd, with a = 3.111 Å, c = 16.931 Å, as DFT relaxed it. It started from the Crystallography Open Database's entry 9008953, which PET-MAD relaxed first."], "structure_relaxed_by_PET_MAD": {"cell_angstrom": [[-9.854, 4.259, 0.0], [-5.426, -12.776, 0.0], [0.0, 0.0, 29.418]], "elements": ["Mo", "Mo", "Mo", "Mo", "Mo", "Mo", "Mo", "Mo", "B", "B", "B", "B", "B", "B", "B", "B", "Mo", "Mo", "Mo", "Mo", "Mo", "Mo", "Mo", "Mo", "B", "B", "B", "B", "B", "B", "B", "B", "Mo", "Mo", "Mo", "Mo", "Mo", "Mo", "Mo", "Mo", "B", "B", "B", "B", "B", "B", "B", "B", "Mo", "Mo", "Mo", "Mo", "Mo", "Mo", "Mo", "Mo", "B", "B", "B", "B", "B", "B", "B", "B", "Mo", "Mo", "Mo", "Mo", "Mo", "Mo", "Mo", "Mo", "B", "B", "B", "B", "B", "B", "B", "B", "Mo", "Mo", "Mo", "Mo", "Mo", "Mo", "Mo", "Mo", "B", "B", "B", "B", "B", "B", "B", "B", "Mo", "Mo", "Mo", "Mo", "Mo", "Mo", "Mo", "Mo", "B", "B", "B", "B", "B", "B", "B", "B", "Mo", "Mo", "Mo", "Mo", "Mo", "Mo", "Mo", "Mo", "B", "B", "B", "B", "B", "B", "B", "B", "Y", "Y", "Y", "Y", "Y", "Y", "Y", "Y", "Y", "Y", "Y", "Y", "Y", "Y", "Y", "Y", "Y", "Y", "Y", "Y", "Y", "Y", "Y", "Y", "Y", "Y", "Y", "Y", "Y", "Y", "Y", "Y", "Y", "Y", "Y", "Y", "Y", "Y", "Y", "Y", "Y", "Y", "Y", "Y", "Y", "Y", "Y", "Y"], "positions_angstrom": [[-12.567, -5.542, 5.65], [-3.82, -5.542, 5.65], [-11.46, -9.8, 5.65], [-4.927, -1.283, 5.65], [-10.353, -7.235, 5.649], [-11.459, -2.976, 5.649], [-3.82, 1.282, 5.649], [-2.713, -2.976, 5.649], [-10.249, -4.918, 5.5], [-11.356, -0.66, 5.5], [-9.142, -9.177, 5.5], [-2.609, -0.66, 5.5], [-12.67, -7.859, 5.5], [-3.923, -7.859, 5.5], [-6.136, 0.658, 5.5], [-5.03, -3.6, 5.5], [-14.661, -7.217, 6.621], [-5.914, -7.217, 6.621], [-8.128, 1.3, 6.621], [-7.021, -2.958, 6.621], [-8.26, -5.56, 6.621], [-9.366, -1.301, 6.621], [-7.153, -9.819, 6.621], [-0.62, -1.301, 6.621], [-8.224, -7.842, 6.202], [-9.33, -3.583, 6.202], [-1.691, 0.676, 6.202], [-10.437, 0.676, 6.202], [-4.84, -9.194, 6.207], [-5.947, -4.935, 6.207], [-13.587, -9.194, 6.207], [-7.054, -0.676, 6.207], [-12.009, -7.685, 7.715], [-13.116, -3.427, 7.715], [-5.476, 0.832, 7.715], [-4.369, -3.427, 7.715], [-10.911, -5.091, 7.715], [-2.164, -5.091, 7.715], [-9.804, -9.35, 7.715], [-3.271, -0.833, 7.715], [-9.635, -7.054, 7.713], [-10.742, -2.796, 7.713], [-8.528, -11.313, 7.713], [-1.995, -2.796, 7.713], [-13.286, -5.722, 7.712], [-4.539, -5.722, 7.712], [-6.753, 2.795, 7.712], [-5.646, -1.463, 7.712], [-5.387, -9.356, 8.771], [-6.494, -5.098, 8.771], [-8.708, 3.42, 8.771], [-7.601, -0.839, 8.771], [-7.679, -7.679, 8.771], [-8.786, -3.42, 8.771], [-6.572, -11.937, 8.771], [-9.893, 0.839, 8.771], [-8.913, -5.726, 8.771], [-10.02, -1.468, 8.771], [-7.807, -9.985, 8.771], [-1.274, -1.468, 8.771], [-14.006, -7.05, 8.771], [-5.26, -7.05, 8.771], [-7.473, 1.468, 8.771], [-6.366, -2.791, 8.771], [-12.601, -5.544, 9.925], [-3.859, -5.542, 9.933], [-11.489, -9.807, 9.927], [-4.961, -1.285, 9.928], [-10.33, -7.228, 9.921], [-11.44, -2.966, 9.928], [-3.796, 1.293, 9.924], [-2.692, -2.962, 9.918], [-10.204, -4.922, 9.93], [-11.32, -0.665, 9.936], [-9.097, -9.184, 9.932], [-2.566, -0.663, 9.933], [-12.725, -7.858, 9.932], [-3.982, -7.853, 9.939], [-6.197, 0.659, 9.933], [-5.097, -3.596, 9.928], [-4.844, -11.483, 10.975], [-5.962, -7.222, 10.975], [-8.171, 1.291, 10.973], [-7.066, -2.961, 10.982], [-8.202, -5.568, 10.928], [-9.319, -1.303, 10.922], [-7.091, -9.821, 10.919], [-10.415, 2.956, 10.918], [-8.362, -7.862, 10.944], [-9.452, -3.605, 10.944], [-1.824, 0.658, 10.952], [-10.579, 0.656, 10.95], [-4.702, -9.182, 10.991], [-5.809, -4.915, 11.0], [-13.442, -9.186, 10.991], [-6.913, -0.665, 10.997], [-12.047, -7.667, 12.104], [-3.328, -7.658, 12.123], [-5.518, 0.859, 12.104], [-4.42, -3.381, 12.096], [-10.88, -5.097, 12.079], [-12.002, -0.818, 12.108], [-9.763, -9.348, 12.103], [-3.241, -0.82, 12.102], [-9.761, -7.062, 12.398], [-10.952, -2.809, 12.514], [-8.65, -11.306, 12.41], [-2.141, -2.787, 12.411], [-13.242, -5.723, 12.244], [-4.517, -5.697, 12.286], [-6.725, 2.791, 12.242], [-5.635, -1.459, 12.258], [-5.432, -9.398, 13.102], [-6.615, -5.133, 13.09], [-8.776, 3.375, 13.096], [-7.704, -0.881, 13.095], [-7.644, -7.694, 13.032], [-8.83, -3.444, 13.034], [-6.548, -11.952, 13.036], [-9.901, 0.818, 13.033], [-8.86, -5.724, 13.031], [-9.959, -1.476, 13.014], [-7.701, -9.975, 13.012], [-1.183, -1.462, 13.003], [-14.039, -7.036, 13.222], [-5.329, -7.011, 13.22], [-7.53, 1.469, 13.226], [-6.426, -2.793, 13.267], [-16.34, -14.447, 15.234], [-21.187, -16.292, 15.69], [-14.864, -7.635, 15.654], [-17.235, -10.417, 15.267], [-19.599, -13.22, 14.832], [-24.547, -15.089, 15.314], [-18.207, -6.352, 15.283], [-20.53, -9.263, 14.804], [-22.885, -11.678, 15.63], [-17.988, -17.937, 14.731], [-21.518, -5.11, 14.777], [-13.908, -11.796, 15.657], [-16.652, -12.364, 18.235], [-19.392, -14.772, 18.211], [-19.516, -18.537, 18.311], [-17.178, -8.42, 18.285], [-19.982, -11.016, 18.084], [-22.817, -13.795, 18.324], [-23.01, -17.47, 18.36], [-20.519, -7.099, 18.085], [-23.301, -9.658, 18.362], [-16.241, -16.567, 18.102], [-26.302, -16.029, 18.146], [-13.847, -9.803, 18.371], [-17.598, -14.381, 21.076], [-20.597, -16.865, 21.076], [-14.885, -7.993, 21.076], [-17.884, -10.477, 21.076], [-20.883, -12.962, 21.076], [-23.882, -15.446, 21.076], [-18.17, -6.573, 21.076], [-21.168, -9.058, 21.076], [-24.167, -11.542, 21.076], [-17.312, -18.285, 21.076], [-21.454, -5.154, 21.076], [-14.599, -11.897, 21.076], [-16.694, -12.252, 23.918], [-19.693, -14.736, 23.918], [-19.407, -18.64, 23.918], [-16.98, -8.348, 23.918], [-19.978, -10.832, 23.918], [-22.977, -13.316, 23.918], [-22.692, -17.22, 23.918], [-20.264, -6.928, 23.918], [-23.263, -9.412, 23.918], [-16.408, -16.156, 23.918], [-25.976, -15.801, 23.918], [-13.695, -9.767, 23.918]]}, "structure_relaxed_by_DFT": {"cell_angstrom": [[-9.854, 4.259, 0.0], [-5.426, -12.776, 0.0], [0.0, 0.0, 29.418]], "elements": ["Mo", "Mo", "Mo", "Mo", "Mo", "Mo", "Mo", "Mo", "B", "B", "B", "B", "B", "B", "B", "B", "Mo", "Mo", "Mo", "Mo", "Mo", "Mo", "Mo", "Mo", "B", "B", "B", "B", "B", "B", "B", "B", "Mo", "Mo", "Mo", "Mo", "Mo", "Mo", "Mo", "Mo", "B", "B", "B", "B", "B", "B", "B", "B", "Mo", "Mo", "Mo", "Mo", "Mo", "Mo", "Mo", "Mo", "B", "B", "B", "B", "B", "B", "B", "B", "Mo", "Mo", "Mo", "Mo", "Mo", "Mo", "Mo", "Mo", "B", "B", "B", "B", "B", "B", "B", "B", "Mo", "Mo", "Mo", "Mo", "Mo", "Mo", "Mo", "Mo", "B", "B", "B", "B", "B", "B", "B", "B", "Mo", "Mo", "Mo", "Mo", "Mo", "Mo", "Mo", "Mo", "B", "B", "B", "B", "B", "B", "B", "B", "Mo", "Mo", "Mo", "Mo", "Mo", "Mo", "Mo", "Mo", "B", "B", "B", "B", "B", "B", "B", "B", "Y", "Y", "Y", "Y", "Y", "Y", "Y", "Y", "Y", "Y", "Y", "Y", "Y", "Y", "Y", "Y", "Y", "Y", "Y", "Y", "Y", "Y", "Y", "Y", "Y", "Y", "Y", "Y", "Y", "Y", "Y", "Y", "Y", "Y", "Y", "Y", "Y", "Y", "Y", "Y", "Y", "Y", "Y", "Y", "Y", "Y", "Y", "Y"], "positions_angstrom": [[-12.567, -5.542, 5.65], [-3.82, -5.542, 5.65], [-11.46, -9.8, 5.65], [-4.927, -1.283, 5.65], [-10.353, -7.235, 5.649], [-11.459, -2.976, 5.649], [-3.82, 1.282, 5.649], [-2.713, -2.976, 5.649], [-10.249, -4.918, 5.5], [-11.356, -0.66, 5.5], [-9.142, -9.177, 5.5], [-2.609, -0.66, 5.5], [-12.67, -7.859, 5.5], [-3.923, -7.859, 5.5], [-6.136, 0.658, 5.5], [-5.03, -3.6, 5.5], [-14.661, -7.217, 6.621], [-5.914, -7.217, 6.621], [-8.128, 1.3, 6.621], [-7.021, -2.958, 6.621], [-8.26, -5.56, 6.621], [-9.366, -1.301, 6.621], [-7.153, -9.819, 6.621], [-0.62, -1.301, 6.621], [-8.224, -7.842, 6.202], [-9.33, -3.583, 6.202], [-1.691, 0.676, 6.202], [-10.437, 0.676, 6.202], [-4.84, -9.194, 6.207], [-5.947, -4.935, 6.207], [-13.587, -9.194, 6.207], [-7.054, -0.676, 6.207], [-12.009, -7.685, 7.715], [-13.116, -3.427, 7.715], [-5.476, 0.832, 7.715], [-4.369, -3.427, 7.715], [-10.911, -5.091, 7.715], [-2.164, -5.091, 7.715], [-9.804, -9.35, 7.715], [-3.271, -0.833, 7.715], [-9.635, -7.054, 7.713], [-10.742, -2.796, 7.713], [-8.528, -11.313, 7.713], [-1.995, -2.796, 7.713], [-13.286, -5.722, 7.712], [-4.539, -5.722, 7.712], [-6.753, 2.795, 7.712], [-5.646, -1.463, 7.712], [-5.387, -9.356, 8.771], [-6.494, -5.098, 8.771], [-8.708, 3.42, 8.771], [-7.601, -0.839, 8.771], [-7.679, -7.679, 8.771], [-8.786, -3.42, 8.771], [-6.572, -11.937, 8.771], [-9.893, 0.839, 8.771], [-8.913, -5.726, 8.771], [-10.02, -1.468, 8.771], [-7.807, -9.985, 8.771], [-1.274, -1.468, 8.771], [-14.006, -7.05, 8.771], [-5.26, -7.05, 8.771], [-7.473, 1.468, 8.771], [-6.366, -2.791, 8.771], [-12.601, -5.538, 9.906], [-3.856, -5.54, 9.908], [-11.492, -9.8, 9.905], [-4.963, -1.278, 9.906], [-10.337, -7.231, 9.908], [-11.448, -2.971, 9.912], [-3.803, 1.29, 9.91], [-2.698, -2.968, 9.901], [-10.209, -4.92, 9.924], [-11.326, -0.668, 9.939], [-9.101, -9.182, 9.927], [-2.572, -0.664, 9.932], [-12.722, -7.853, 9.92], [-3.982, -7.851, 9.919], [-6.192, 0.663, 9.923], [-5.089, -3.591, 9.917], [-4.843, -11.481, 10.974], [-5.961, -7.222, 10.965], [-8.168, 1.295, 10.971], [-7.065, -2.963, 10.979], [-8.204, -5.577, 10.914], [-9.323, -1.309, 10.912], [-7.094, -9.833, 10.904], [-10.419, 2.948, 10.906], [-8.356, -7.856, 10.947], [-9.442, -3.596, 10.934], [-1.826, 0.665, 10.954], [-10.578, 0.664, 10.947], [-4.709, -9.185, 10.985], [-5.811, -4.917, 10.99], [-13.445, -9.185, 10.988], [-6.917, -0.667, 10.994], [-12.061, -7.647, 12.064], [-3.347, -7.639, 12.072], [-5.53, 0.873, 12.071], [-4.428, -3.375, 12.053], [-10.85, -5.096, 12.06], [-11.978, -0.83, 12.094], [-9.735, -9.357, 12.079], [-3.216, -0.84, 12.085], [-9.761, -7.078, 12.396], [-10.97, -2.825, 12.545], [-8.625, -11.327, 12.369], [-2.122, -2.808, 12.402], [-13.254, -5.692, 12.215], [-4.529, -5.678, 12.24], [-6.723, 2.821, 12.218], [-5.646, -1.44, 12.228], [-5.445, -9.383, 13.099], [-6.627, -5.131, 13.076], [-8.788, 3.383, 13.084], [-7.726, -0.874, 13.079], [-7.638, -7.69, 13.032], [-8.826, -3.434, 13.032], [-6.52, -11.947, 13.032], [-9.864, 0.83, 13.026], [-8.864, -5.721, 13.029], [-9.977, -1.467, 13.023], [-7.703, -9.97, 13.014], [-1.191, -1.454, 13.019], [-14.006, -7.012, 13.202], [-5.308, -6.999, 13.196], [-7.49, 1.496, 13.209], [-6.404, -2.77, 13.244], [-16.186, -14.418, 15.332], [-21.157, -16.245, 15.654], [-14.792, -7.582, 15.619], [-17.151, -10.515, 15.29], [-19.523, -13.254, 14.78], [-24.535, -15.008, 15.322], [-18.198, -6.394, 15.255], [-20.454, -9.252, 14.761], [-22.755, -11.675, 15.642], [-17.925, -17.811, 14.7], [-21.449, -5.04, 14.743], [-13.752, -11.789, 15.645], [-16.547, -12.324, 18.215], [-19.266, -14.749, 18.121], [-19.468, -18.512, 18.256], [-17.13, -8.403, 18.197], [-19.896, -11.009, 17.979], [-22.711, -13.821, 18.262], [-23.021, -17.459, 18.264], [-20.478, -7.095, 17.986], [-23.262, -9.679, 18.299], [-16.142, -16.636, 18.064], [-26.299, -16.054, 18.091], [-13.816, -9.763, 18.3], [-17.572, -14.349, 20.984], [-20.571, -16.833, 20.984], [-14.859, -7.961, 20.984], [-17.858, -10.445, 20.984], [-20.857, -12.93, 20.984], [-23.856, -15.414, 20.984], [-18.144, -6.541, 20.984], [-21.143, -9.026, 20.984], [-24.142, -11.51, 20.984], [-17.287, -18.253, 20.984], [-21.428, -5.122, 20.984], [-14.574, -11.865, 20.984], [-16.668, -12.22, 23.826], [-19.667, -14.704, 23.826], [-19.381, -18.608, 23.826], [-16.954, -8.316, 23.826], [-19.953, -10.8, 23.826], [-22.952, -13.284, 23.826], [-22.666, -17.188, 23.826], [-20.238, -6.896, 23.826], [-23.237, -9.38, 23.826], [-16.382, -16.124, 23.826], [-25.95, -15.769, 23.826], [-13.669, -9.735, 23.826]]}, "work_of_adhesion_is_capped": "The calculated work to part is larger than the metal's own work of cohesion, so the work of adhesion is the latter. The work to part is the interface's, and a margin of under about 0.1 J/m² doesn't settle which would break first.", "notes_on_the_results": {"warnings": ["The first layer's atoms have moved sideways against one another by 0.8 Å in rms, so that layer has turned or rearranged under the rest of the film, and the results are for that structure. In PET-MAD this placing takes 2.97 J/m² to part, against a median of 2.96 for all 16."]}, "run_times": ["search of a film's placings with PET-MAD (176 atoms): 219 s on 16 vCPUs (AMD EPYC).", "r²SCAN+rVV10 relaxation of a slab, 5 runs (48 to 176 atoms): 45 to 555 s each on 16 vCPUs (AMD EPYC, Intel Xeon)."]}